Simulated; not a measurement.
{"series": "Loss of OtBu from Hf(OtBu)Z3 as a radical, in the gas", "what_changes": "the ligand Z, which stays", "about": "These values are gathered from the members' own records, and the series may have further members that aren't given here. A pair of members is compared in the methods that have both. The methods disagree on it if two put it in opposite orders, each by more than any stated margin, and it's otherwise too close to tell if one is within that margin. Signs are counted likewise. A percentage is null where the mean size is within the margin. Agreement between methods doesn't show that they're right.", "quantities": [{"quantity": "the reaction's enthalpy at 298 K, in kJ/mol", "methods_and_checks": ["Single points, in Gaussian bases, on PBE0-D3(BJ) structures, with shared vibrational and spin–orbit terms. CCSD(T) is in a triple-zeta basis, with MP2's correction to quadruple zeta. A member may never have been made. The check that follows covers only the members that are marked as within it. On 30 measured transition metals' bond enthalpies (nearly all to F, Cl or methyl, and none of them to Zr or Hf), ωB97M-V is off by a mean of 18 kJ/mol (4.8%), and passes the marks that were set beforehand."], "members": [{"member": "HfCl3(OtBu) (Z = Cl)", "ωB97M-V": 523.1, "PBE0-D3(BJ)": 508.1, "r²SCAN-D4": 506.8, "ωB97M(2)": 534.0, "CCSD(T)": 542.6}, {"member": "Hf(NMe2)3(OtBu) (Z = NMe2, dimethylamido)", "ωB97M-V": 519.6, "PBE0-D3(BJ)": 494.4, "r²SCAN-D4": 490.4, "ωB97M(2)": 522.7, "CCSD(T)": 529.0}, {"member": "Hf(OMe)3(OtBu) (Z = OMe, methoxo)", "ωB97M-V": 496.0, "PBE0-D3(BJ)": 475.0, "r²SCAN-D4": 470.7, "ωB97M(2)": 498.7, "CCSD(T)": 509.2}, {"member": "Hf(OtBu)4 (Z = OtBu, tert-butoxo)", "ωB97M-V": 503.2, "PBE0-D3(BJ)": 482.9, "r²SCAN-D4": 475.2, "ωB97M(2)": 504.0}], "agreement": {"margin": 4.0, "all methods": {"on_each_member's_sign": {"agree": 4, "disagree": 0}, "on_each_pair's_order": {"agree": 5, "disagree": 0, "too_close_to_tell": 1}}, "PBE0-D3(BJ) against ωB97M-V": {"on_each_member's_sign": {"agree": 4, "disagree": 0}, "on_each_pair's_order": {"agree": 5, "disagree": 0, "too_close_to_tell": 1}, "mean_difference": -20.4, "mean_absolute_difference_as_percent_of_the_mean_size": 4.0, "mean_absolute_difference_in_changes_between_members_as_percent_of_their_mean_size": 32.0}, "r²SCAN-D4 against ωB97M-V": {"on_each_member's_sign": {"agree": 4, "disagree": 0}, "on_each_pair's_order": {"agree": 5, "disagree": 0, "too_close_to_tell": 1}, "mean_difference": -24.7, "mean_absolute_difference_as_percent_of_the_mean_size": 4.8, "mean_absolute_difference_in_changes_between_members_as_percent_of_their_mean_size": 42.4}, "ωB97M(2) against ωB97M-V": {"on_each_member's_sign": {"agree": 4, "disagree": 0}, "on_each_pair's_order": {"agree": 5, "disagree": 0, "too_close_to_tell": 1}, "mean_difference": 4.38, "mean_absolute_difference_as_percent_of_the_mean_size": 0.9, "mean_absolute_difference_in_changes_between_members_as_percent_of_their_mean_size": 31.4}, "CCSD(T) against ωB97M-V": {"on_each_member's_sign": {"agree": 3, "disagree": 0}, "on_each_pair's_order": {"agree": 2, "disagree": 0, "too_close_to_tell": 1}, "mean_difference": 14.0, "mean_absolute_difference_as_percent_of_the_mean_size": 2.7, "mean_absolute_difference_in_changes_between_members_as_percent_of_their_mean_size": 37.3}}}, {"quantity": "the length of the bond that breaks, in Å", "methods_and_checks": ["Relaxed in PBE0-D3(BJ), in the DFT code. On 33 measured gas-phase bond lengths, PBE0-D3(BJ) is off by a mean of 0.009 Å (0.5%), and passes the marks that were set beforehand."], "members": [{"member": "HfCl3(OtBu) (Z = Cl)", "PBE0-D3(BJ)": 1.855}, {"member": "Hf(NMe2)3(OtBu) (Z = NMe2, dimethylamido)", "PBE0-D3(BJ)": 1.927}, {"member": "Hf(OMe)3(OtBu) (Z = OMe, methoxo)", "PBE0-D3(BJ)": 1.913}, {"member": "Hf(OtBu)4 (Z = OtBu, tert-butoxo)", "PBE0-D3(BJ)": 1.918}]}]}